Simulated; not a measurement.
{"material": "amorphous Ti₀.₉Zr₀.₁O₂ on 4H-SiC", "family": "amorphous insulators on GaN and silicon carbide", "design": {"channel": "4H-SiC", "host": "Ti", "guest": "Zr", "share": 0.1, "nitrogen": 0}, "what": "one periodic stack of amorphous Ti₀.₉Zr₀.₁O₂ and 4H-SiC(0001), with two interfaces", "formula": "Ti29Zr3C120H24O76Si120", "method": "Quenched from the melt with the learned potential PET-MAD, and partly relaxed in r²SCAN with the channel's inner planes held. The barriers use this stack's line-up, HSE06 edges for the channel, and dielectric-dependent PBE0 edges for the vibrating glass. The channel is two mirrored halves, whose backs are capped with hydrogen and face each other across a gap.", "check_against_measurements": {"summary": "Barriers for holes were compared with 18 photoemission values from three groups, mostly of simple oxides on GaN. A change of insulator within one group's values was 0.63 eV off, against 1.03 eV for predicting no change, but among the metal oxides alone it was hardly better than predicting no change. Barriers for electrons failed the same check (1.6 eV off, no better than no change), and oxynitrides, the interface's own dipole and the other properties are unchecked.", "properties": {"barrier for holes": {"bar": "missed, with an error in a change of 0.63 eV, where 0.5 was allowed and predicting no change gives 1.03", "least_change_taken_as_resolved": "0.65 eV"}}, "failed": {"barrier for electrons": "an error in a change of 1.63 eV, against a bar of 0.50 and 1.60 for predicting no change"}}, "caveats": ["The hybrid's gaps of these glasses can miss those of real films by about 2 eV either way. Silica's is 9.9 eV against a measured 8.9 (Afanas'ev and Stesmans, 2000), and MgO's barriers on GaN are 2.3 eV for holes and 0.1 for electrons, against a measured 1.2 and 2.8 (Supardan and colleagues, 2019)."], "caution": "Some of these results are doubtful; see the notes after them.", "quench_ps": 13.8, "barriers_ev": {"electrons": -0.268, "holes": 1.966}, "r2scan_gap_at_one_k_point_ev": 1.688, "largest_force_left_ev_angstrom": 0.037, "structure_from_learned_potential": {"lattice_angstrom": [[9.228, 5.328, 0.0], [-9.228, 5.328, 0.0], [0.0, 0.0, 43.176]], "sites_fractional": [["Si", 0.0001, 0.5076, 0.6353], ["Si", 0.164, 0.8373, 0.6356], ["Si", 0.9986, 0.0023, 0.6341], ["Si", 0.1618, 0.3339, 0.6367], ["Si", 0.3321, 0.6728, 0.6346], ["Si", 0.3314, 0.1663, 0.6357], ["Si", 0.4962, 0.5019, 0.6372], ["Si", 0.6628, 0.8369, 0.6358], ["Si", 0.5004, 0.0015, 0.6312], ["Si", 0.6624, 0.3301, 0.635], ["Si", 0.8319, 0.6689, 0.6352], ["Si", 0.8354, 0.1714, 0.6361], ["C", 0.1662, 0.672, 0.6202], ["C", 0.3313, 0.0017, 0.62], ["C", 0.1672, 0.1694, 0.6207], ["C", 0.3305, 0.5022, 0.6219], ["C", 0.4992, 0.8343, 0.6188], ["C", 0.4971, 0.335, 0.6216], ["C", 0.6639, 0.6687, 0.622], ["C", 0.8313, 0.002, 0.621], ["C", 0.6686, 0.1689, 0.6196], ["C", 0.829, 0.4997, 0.621], ["C", 0.998, 0.8349, 0.6199], ["C", 0.9993, 0.3386, 0.6209], ["Si", 0.1666, 0.6676, 0.5766], ["Si", 0.3322, 0.0001, 0.5762], ["Si", 0.1672, 0.1674, 0.5768], ["Si", 0.3326, 0.5001, 0.5773], ["Si", 0.5, 0.8331, 0.5758], ["Si", 0.4992, 0.3337, 0.577], ["Si", 0.666, 0.667, 0.5773], ["Si", 0.8327, 0.0002, 0.5769], ["Si", 0.6679, 0.1676, 0.5761], ["Si", 0.8324, 0.4996, 0.5769], ["Si", 0.9997, 0.8334, 0.5764], ["Si", 0.9999, 0.3344, 0.577], ["C", 0.1667, 0.5, 0.5619], ["C", 0.3333, 0.8333, 0.5619], ["C", 0.1667, 1.0, 0.5619], ["C", 0.3333, 0.3333, 0.5619], ["C", 0.5, 0.6667, 0.5619], ["C", 0.5, 0.1667, 0.5619], ["C", 0.6667, 0.5, 0.5619], ["C", 0.8333, 0.8333, 0.5619], ["C", 0.6667, 1.0, 0.5619], ["C", 0.8333, 0.3333, 0.5619], ["C", 0.0, 0.6667, 0.5619], ["C", 0.0, 0.1667, 0.5619], ["Si", 0.1667, 0.5, 0.5181], ["Si", 0.3333, 0.8333, 0.5181], ["Si", 0.1667, 1.0, 0.5181], ["Si", 0.3333, 0.3333, 0.5181], ["Si", 0.5, 0.6667, 0.5181], ["Si", 0.5, 0.1667, 0.5181], ["Si", 0.6667, 0.5, 0.5181], ["Si", 0.8333, 0.8333, 0.5181], ["Si", 0.6667, 1.0, 0.5181], ["Si", 0.8333, 0.3333, 0.5181], ["Si", 0.0, 0.6667, 0.5181], ["Si", 0.0, 0.1667, 0.5181], ["C", 0.1667, 0.6667, 0.5035], ["C", 0.3333, 0.0, 0.5035], ["C", 0.1667, 0.1667, 0.5035], ["C", 0.3333, 0.5, 0.5035], ["C", 0.5, 0.8333, 0.5035], ["C", 0.5, 0.3333, 0.5035], ["C", 0.6667, 0.6667, 0.5035], ["C", 0.8333, 0.0, 0.5035], ["C", 0.6667, 0.1667, 0.5035], ["C", 0.8333, 0.5, 0.5035], ["C", 0.0, 0.8333, 0.5035], ["C", 0.0, 0.3333, 0.5035], ["Si", 0.1667, 0.6667, 0.4597], ["Si", 0.3333, 0.0, 0.4597], ["Si", 0.1667, 0.1667, 0.4597], ["Si", 0.3333, 0.5, 0.4597], ["Si", 0.5, 0.8333, 0.4597], ["Si", 0.5, 0.3333, 0.4597], ["Si", 0.6667, 0.6667, 0.4597], ["Si", 0.8333, 0.0, 0.4597], ["Si", 0.6667, 0.1667, 0.4597], ["Si", 0.8333, 0.5, 0.4597], ["Si", 0.0, 0.8333, 0.4597], ["Si", 0.0, 0.3333, 0.4597], ["C", 1.0, 0.5, 0.4453], ["C", 0.1667, 0.8333, 0.4453], ["C", 0.0, 0.0, 0.4453], ["C", 0.1667, 0.3333, 0.4453], ["C", 0.3333, 0.6667, 0.4453], ["C", 0.3333, 0.1667, 0.4453], ["C", 0.5, 0.5, 0.4453], ["C", 0.6667, 0.8333, 0.4453], ["C", 0.5, 1.0, 0.4453], ["C", 0.6667, 0.3333, 0.4453], ["C", 0.8333, 0.6667, 0.4453], ["C", 0.8333, 0.1667, 0.4453], ["Si", 1.0, 0.5, 0.4014], ["Si", 0.1667, 0.8333, 0.4014], ["Si", 0.0, 0.0, 0.4014], ["Si", 0.1667, 0.3333, 0.4014], ["Si", 0.3333, 0.6667, 0.4014], ["Si", 0.3333, 0.1667, 0.4014], ["Si", 0.5, 0.5, 0.4014], ["Si", 0.6667, 0.8333, 0.4014], ["Si", 0.5, 1.0, 0.4014], ["Si", 0.6667, 0.3333, 0.4014], ["Si", 0.8333, 0.6667, 0.4014], ["Si", 0.8333, 0.1667, 0.4014], ["C", 0.1667, 0.6667, 0.3868], ["C", 0.3333, 0.0, 0.3868], ["C", 0.1667, 0.1667, 0.3868], ["C", 0.3333, 0.5, 0.3868], ["C", 0.5, 0.8333, 0.3868], ["C", 0.5, 0.3333, 0.3868], ["C", 0.6667, 0.6667, 0.3868], ["C", 0.8333, 0.0, 0.3868], ["C", 0.6667, 0.1667, 0.3868], ["C", 0.8333, 0.5, 0.3868], ["C", 0.0, 0.8333, 0.3868], ["C", 0.0, 0.3333, 0.3868], ["H", 0.1667, 0.6667, 0.3621], ["H", 0.3333, 0.0, 0.3621], ["H", 0.1667, 0.1667, 0.3621], ["H", 0.3333, 0.5, 0.3621], ["H", 0.5, 0.8333, 0.3621], ["H", 0.5, 0.3333, 0.3621], ["H", 0.6667, 0.6667, 0.3621], ["H", 0.8333, 0.0, 0.3621], ["H", 0.6667, 0.1667, 0.3621], ["H", 0.8333, 0.5, 0.3621], ["H", 0.0, 0.8333, 0.3621], ["H", 0.0, 0.3333, 0.3621], ["Si", 0.9977, 0.4995, 1.0], ["Si", 0.1679, 0.8369, 0.0005], ["Si", 0.0009, 0.0017, 0.9998], ["Si", 0.1622, 0.3379, 0.9985], ["Si", 0.3344, 0.6732, 0.9999], ["Si", 0.3332, 0.169, 0.9985], ["Si", 0.498, 0.499, 0.9994], ["Si", 0.6637, 0.8339, 0.9995], ["Si", 0.5018, 0.0024, 0.001], ["Si", 0.6635, 0.3324, 0.0002], ["Si", 0.8316, 0.6682, 0.0001], ["Si", 0.8315, 0.1711, 0.9996], ["C", 0.1651, 0.6684, 0.0141], ["C", 0.3346, 0.0038, 0.0144], ["C", 0.167, 0.1707, 0.0132], ["C", 0.332, 0.5027, 0.0132], ["C", 0.5008, 0.8363, 0.0156], ["C", 0.4975, 0.3332, 0.0145], ["C", 0.6644, 0.6674, 0.014], ["C", 0.8331, 0.002, 0.0129], ["C", 0.6664, 0.1686, 0.0154], ["C", 0.831, 0.5009, 0.014], ["C", 0.9992, 0.8346, 0.0146], ["C", 0.9976, 0.334, 0.0152], ["Si", 0.1664, 0.6669, 0.0581], ["Si", 0.3338, 0.0011, 0.0582], ["Si", 0.167, 0.1677, 0.0576], ["Si", 0.333, 0.5003, 0.0576], ["Si", 0.5003, 0.8338, 0.0586], ["Si", 0.4992, 0.3328, 0.0581], ["Si", 0.6659, 0.6666, 0.058], ["Si", 0.8333, 0.0005, 0.0577], ["Si", 0.6668, 0.1671, 0.0586], ["Si", 0.8329, 0.5, 0.058], ["Si", 0.9998, 0.8335, 0.0583], ["Si", 0.9996, 0.3332, 0.0583], ["C", 0.1667, 0.5, 0.0728], ["C", 0.3333, 0.8333, 0.0728], ["C", 0.1667, 1.0, 0.0728], ["C", 0.3333, 0.3333, 0.0728], ["C", 0.5, 0.6667, 0.0728], ["C", 0.5, 0.1667, 0.0728], ["C", 0.6667, 0.5, 0.0728], ["C", 0.8333, 0.8333, 0.0728], ["C", 0.6667, 1.0, 0.0728], ["C", 0.8333, 0.3333, 0.0728], ["C", 0.0, 0.6667, 0.0728], ["C", 0.0, 0.1667, 0.0728], ["Si", 0.1667, 0.5, 0.1166], ["Si", 0.3333, 0.8333, 0.1166], ["Si", 0.1667, 1.0, 0.1166], ["Si", 0.3333, 0.3333, 0.1166], ["Si", 0.5, 0.6667, 0.1166], ["Si", 0.5, 0.1667, 0.1166], ["Si", 0.6667, 0.5, 0.1166], ["Si", 0.8333, 0.8333, 0.1166], ["Si", 0.6667, 1.0, 0.1166], ["Si", 0.8333, 0.3333, 0.1166], ["Si", 0.0, 0.6667, 0.1166], ["Si", 0.0, 0.1667, 0.1166], ["C", 0.1667, 0.6667, 0.1312], ["C", 0.3333, 0.0, 0.1312], ["C", 0.1667, 0.1667, 0.1312], ["C", 0.3333, 0.5, 0.1312], ["C", 0.5, 0.8333, 0.1312], ["C", 0.5, 0.3333, 0.1312], ["C", 0.6667, 0.6667, 0.1312], ["C", 0.8333, 0.0, 0.1312], ["C", 0.6667, 0.1667, 0.1312], ["C", 0.8333, 0.5, 0.1312], ["C", 0.0, 0.8333, 0.1312], ["C", 0.0, 0.3333, 0.1312], ["Si", 0.1667, 0.6667, 0.175], ["Si", 0.3333, 0.0, 0.175], ["Si", 0.1667, 0.1667, 0.175], ["Si", 0.3333, 0.5, 0.175], ["Si", 0.5, 0.8333, 0.175], ["Si", 0.5, 0.3333, 0.175], ["Si", 0.6667, 0.6667, 0.175], ["Si", 0.8333, 0.0, 0.175], ["Si", 0.6667, 0.1667, 0.175], ["Si", 0.8333, 0.5, 0.175], ["Si", 0.0, 0.8333, 0.175], ["Si", 0.0, 0.3333, 0.175], ["C", 1.0, 0.5, 0.1894], ["C", 0.1667, 0.8333, 0.1894], ["C", 0.0, 0.0, 0.1894], ["C", 0.1667, 0.3333, 0.1894], ["C", 0.3333, 0.6667, 0.1894], ["C", 0.3333, 0.1667, 0.1894], ["C", 0.5, 0.5, 0.1894], ["C", 0.6667, 0.8333, 0.1894], ["C", 0.5, 1.0, 0.1894], ["C", 0.6667, 0.3333, 0.1894], ["C", 0.8333, 0.6667, 0.1894], ["C", 0.8333, 0.1667, 0.1894], ["Si", 1.0, 0.5, 0.2333], ["Si", 0.1667, 0.8333, 0.2333], ["Si", 0.0, 0.0, 0.2333], ["Si", 0.1667, 0.3333, 0.2333], ["Si", 0.3333, 0.6667, 0.2333], ["Si", 0.3333, 0.1667, 0.2333], ["Si", 0.5, 0.5, 0.2333], ["Si", 0.6667, 0.8333, 0.2333], ["Si", 0.5, 1.0, 0.2333], ["Si", 0.6667, 0.3333, 0.2333], ["Si", 0.8333, 0.6667, 0.2333], ["Si", 0.8333, 0.1667, 0.2333], ["C", 0.1667, 0.6667, 0.2479], ["C", 0.3333, 0.0, 0.2479], ["C", 0.1667, 0.1667, 0.2479], ["C", 0.3333, 0.5, 0.2479], ["C", 0.5, 0.8333, 0.2479], ["C", 0.5, 0.3333, 0.2479], ["C", 0.6667, 0.6667, 0.2479], ["C", 0.8333, 0.0, 0.2479], ["C", 0.6667, 0.1667, 0.2479], ["C", 0.8333, 0.5, 0.2479], ["C", 0.0, 0.8333, 0.2479], ["C", 0.0, 0.3333, 0.2479], ["H", 0.1667, 0.6667, 0.2727], ["H", 0.3333, 0.0, 0.2727], ["H", 0.1667, 0.1667, 0.2727], ["H", 0.3333, 0.5, 0.2727], ["H", 0.5, 0.8333, 0.2727], ["H", 0.5, 0.3333, 0.2727], ["H", 0.6667, 0.6667, 0.2727], ["H", 0.8333, 0.0, 0.2727], ["H", 0.6667, 0.1667, 0.2727], ["H", 0.8333, 0.5, 0.2727], ["H", 0.0, 0.8333, 0.2727], ["H", 0.0, 0.3333, 0.2727], ["O", 0.8365, 0.3454, 0.7612], ["Ti", 0.8647, 0.5855, 0.8107], ["O", 0.2709, 0.0454, 0.7378], ["Ti", 0.8429, 0.6677, 0.9209], ["O", 0.3333, 0.1462, 0.6751], ["O", 0.4562, 0.7116, 0.9057], ["O", 0.1819, 0.2759, 0.7952], ["Ti", 0.0371, 0.5904, 0.8775], ["O", 0.0323, 0.4622, 0.8524], ["O", 0.3425, 0.3416, 0.9064], ["O", 0.8412, 0.1226, 0.7381], ["O", 0.6673, 0.2223, 0.8526], ["O", 0.4598, 0.69, 0.7285], ["O", 0.3266, 0.1645, 0.9593], ["Ti", 0.4807, 0.5274, 0.7173], ["O", 0.2202, 0.7413, 0.8685], ["O", 0.8739, 0.537, 0.727], ["O", 0.9365, 0.2333, 0.8043], ["Ti", 0.6626, 0.5988, 0.8621], ["O", 0.089, 0.0213, 0.781], ["O", 0.1443, 0.346, 0.961], ["O", 0.0793, 0.8425, 0.8466], ["O", 0.724, 0.9561, 0.8497], ["Ti", 0.5384, 0.2523, 0.8213], ["O", 0.5537, 0.2405, 0.9093], ["O", 0.3754, 0.0943, 0.8404], ["Ti", 0.6239, 0.0297, 0.8656], ["O", 0.829, 0.6734, 0.9622], ["O", 0.4716, 0.8714, 0.7768], ["Zr", 0.3354, 0.6277, 0.8677], ["O", 0.1513, 0.8448, 0.6738], ["O", 0.8426, 0.5444, 0.855], ["O", 0.1618, 0.066, 0.8981], ["O", 0.251, 0.8952, 0.7929], ["O", 0.41, 0.2141, 0.7861], ["O", 0.6971, 0.4424, 0.7933], ["O", 0.4947, 0.4789, 0.9618], ["Zr", 0.1294, 0.4378, 0.813], ["Ti", 0.2813, 0.9016, 0.8355], ["O", 0.5531, 0.6781, 0.7902], ["O", 0.6466, 0.3146, 0.9625], ["O", 0.5961, 0.0013, 0.9091], ["O", 0.1418, 0.5301, 0.9064], ["Ti", 0.1705, 0.2453, 0.8813], ["O", 0.4561, 0.902, 0.8484], ["O", 0.6376, 0.5418, 0.735], ["O", 0.6478, 0.5114, 0.9045], ["O", 0.3513, 0.3764, 0.74], ["Ti", 0.0087, 0.9109, 0.8743], ["Ti", 0.7147, 0.3665, 0.8849], ["O", 0.0076, 0.5446, 0.6723], ["Ti", 0.9901, 0.2275, 0.7046], ["Ti", 0.0318, 0.3819, 0.9328], ["O", 0.0086, 0.0112, 0.6719], ["Ti", 0.7049, 0.4226, 0.7486], ["O", 0.8079, 0.2805, 0.9075], ["O", 0.0176, 0.9999, 0.9615], ["O", 0.4895, 0.5005, 0.6752], ["O", 0.5417, 0.6609, 0.8527], ["Ti", 0.4898, 0.831, 0.6967], ["O", 0.0378, 0.2417, 0.9041], ["O", 0.5647, 0.243, 0.7334], ["Ti", 0.398, 0.6851, 0.7765], ["O", 0.5666, 0.3978, 0.8491], ["O", 0.7791, 0.7151, 0.8279], ["O", 0.8216, 0.1838, 0.9616], ["O", 0.5025, 0.0007, 0.6692], ["O", 0.8888, 0.5316, 0.9096], ["O", 0.4828, 0.9799, 0.722], ["O", 0.1785, 0.8614, 0.9629], ["O", 0.1299, 0.7132, 0.7393], ["O", 0.8125, 0.7721, 0.8871], ["Ti", 0.0894, 0.8521, 0.7612], ["O", 0.8455, 0.674, 0.673], ["O", 0.6401, 0.8414, 0.6739], ["O", 0.8128, 0.9649, 0.7934], ["O", 0.8472, 0.1782, 0.6737], ["O", 0.3438, 0.7018, 0.6724], ["Ti", 0.9894, 0.6773, 0.6967], ["O", 0.0409, 0.3979, 0.7215], ["Ti", 0.2543, 0.2109, 0.763], ["Zr", 0.4354, 0.0358, 0.7643], ["O", 0.3109, 0.6399, 0.8194], ["O", 0.0014, 0.538, 0.7982], ["O", 0.108, 0.1515, 0.725], ["O", 0.1437, 0.3184, 0.6738], ["O", 0.3496, 0.7017, 0.9628], ["Ti", 0.6833, 0.8113, 0.8172], ["O", 0.2382, 0.4077, 0.8546], ["O", 0.2013, 0.5246, 0.7686], ["O", 0.65, 0.8295, 0.9615], ["O", 0.5162, 0.0045, 0.9628], ["O", 0.9958, 0.4874, 0.9626], ["Ti", 0.7919, 0.1655, 0.7739], ["O", 0.9319, 0.7297, 0.7813], ["O", 0.0415, 0.0829, 0.8492], ["O", 0.0045, 0.8526, 0.7224], ["Ti", 0.4978, 0.1452, 0.6953], ["Ti", 0.479, 0.3544, 0.9305], ["Ti", 0.0318, 0.5152, 0.7507], ["O", 0.6357, 0.2955, 0.6727], ["Ti", 0.6652, 0.1721, 0.9365], ["O", 0.6119, 0.1453, 0.7928], ["Ti", 0.5042, 0.8268, 0.9382], ["Ti", 0.1332, 0.0215, 0.7022], ["O", 0.0357, 0.8154, 0.9118], ["Ti", 0.1532, 0.9886, 0.939], ["Ti", 0.0047, 0.0939, 0.8071]]}, "structure_after_r2scan": {"lattice_angstrom": [[9.228, 5.328, 0.0], [-9.228, 5.328, 0.0], [0.0, 0.0, 43.176]], "sites_fractional": [["Si", 0.0006, 0.5038, 0.6348], ["Si", 0.1643, 0.8338, 0.6351], ["Si", 0.9993, 0.9996, 0.6342], ["Si", 0.1634, 0.331, 0.636], ["Si", 0.3325, 0.6694, 0.6344], ["Si", 0.3317, 0.1629, 0.6352], ["Si", 0.4972, 0.4987, 0.6367], ["Si", 0.6637, 0.8341, 0.6353], ["Si", 0.4996, 0.9976, 0.6312], ["Si", 0.6616, 0.3261, 0.635], ["Si", 0.8323, 0.6656, 0.6351], ["Si", 0.836, 0.168, 0.6357], ["C", 0.1667, 0.669, 0.6201], ["C", 0.3315, 0.9988, 0.6197], ["C", 0.1674, 0.1662, 0.6205], ["C", 0.3315, 0.4998, 0.6218], ["C", 0.4993, 0.8315, 0.6187], ["C", 0.4973, 0.3321, 0.6214], ["C", 0.6648, 0.6661, 0.6219], ["C", 0.8322, 0.9994, 0.6209], ["C", 0.6684, 0.1655, 0.6197], ["C", 0.8289, 0.4963, 0.6211], ["C", 0.9979, 0.8324, 0.62], ["C", 0.0, 0.3357, 0.6207], ["Si", 0.1668, 0.6672, 0.5765], ["Si", 0.3321, 0.9995, 0.5761], ["Si", 0.1673, 0.1667, 0.5767], ["Si", 0.3328, 0.4998, 0.5772], ["Si", 0.5, 0.8326, 0.5757], ["Si", 0.4992, 0.3331, 0.577], ["Si", 0.6663, 0.6666, 0.5772], ["Si", 0.8328, 0.9997, 0.5768], ["Si", 0.6679, 0.1669, 0.5762], ["Si", 0.8321, 0.4988, 0.5769], ["Si", 0.9996, 0.8331, 0.5765], ["Si", 1.0, 0.3339, 0.5769], ["C", 0.1667, 0.5, 0.5619], ["C", 0.3333, 0.8333, 0.5619], ["C", 0.1667, 1.0, 0.5619], ["C", 0.3333, 0.3333, 0.5619], ["C", 0.5, 0.6667, 0.5619], ["C", 0.5, 0.1667, 0.5619], ["C", 0.6667, 0.5, 0.5619], ["C", 0.8333, 0.8333, 0.5619], ["C", 0.6667, 1.0, 0.5619], ["C", 0.8333, 0.3333, 0.5619], ["C", 0.0, 0.6667, 0.5619], ["C", 0.0, 0.1667, 0.5619], ["Si", 0.1667, 0.5, 0.5181], ["Si", 0.3333, 0.8333, 0.5181], ["Si", 0.1667, 1.0, 0.5181], ["Si", 0.3333, 0.3333, 0.5181], ["Si", 0.5, 0.6667, 0.5181], ["Si", 0.5, 0.1667, 0.5181], ["Si", 0.6667, 0.5, 0.5181], ["Si", 0.8333, 0.8333, 0.5181], ["Si", 0.6667, 1.0, 0.5181], ["Si", 0.8333, 0.3333, 0.5181], ["Si", 0.0, 0.6667, 0.5181], ["Si", 0.0, 0.1667, 0.5181], ["C", 0.1667, 0.6667, 0.5035], ["C", 0.3333, 0.0, 0.5035], ["C", 0.1667, 0.1667, 0.5035], ["C", 0.3333, 0.5, 0.5035], ["C", 0.5, 0.8333, 0.5035], ["C", 0.5, 0.3333, 0.5035], ["C", 0.6667, 0.6667, 0.5035], ["C", 0.8333, 0.0, 0.5035], ["C", 0.6667, 0.1667, 0.5035], ["C", 0.8333, 0.5, 0.5035], ["C", 0.0, 0.8333, 0.5035], ["C", 0.0, 0.3333, 0.5035], ["Si", 0.1667, 0.6667, 0.4597], ["Si", 0.3333, 0.0, 0.4597], ["Si", 0.1667, 0.1667, 0.4597], ["Si", 0.3333, 0.5, 0.4597], ["Si", 0.5, 0.8333, 0.4597], ["Si", 0.5, 0.3333, 0.4597], ["Si", 0.6667, 0.6667, 0.4597], ["Si", 0.8333, 0.0, 0.4597], ["Si", 0.6667, 0.1667, 0.4597], ["Si", 0.8333, 0.5, 0.4597], ["Si", 0.0, 0.8333, 0.4597], ["Si", 0.0, 0.3333, 0.4597], ["C", 1.0, 0.5, 0.4453], ["C", 0.1667, 0.8333, 0.4453], ["C", 0.0, 0.0, 0.4453], ["C", 0.1667, 0.3333, 0.4453], ["C", 0.3333, 0.6667, 0.4453], ["C", 0.3333, 0.1667, 0.4453], ["C", 0.5, 0.5, 0.4453], ["C", 0.6667, 0.8333, 0.4453], ["C", 0.5, 1.0, 0.4453], ["C", 0.6667, 0.3333, 0.4453], ["C", 0.8333, 0.6667, 0.4453], ["C", 0.8333, 0.1667, 0.4453], ["Si", 1.0, 0.5, 0.4014], ["Si", 0.1667, 0.8333, 0.4014], ["Si", 0.0, 0.0, 0.4014], ["Si", 0.1667, 0.3333, 0.4014], ["Si", 0.3333, 0.6667, 0.4014], ["Si", 0.3333, 0.1667, 0.4014], ["Si", 0.5, 0.5, 0.4014], ["Si", 0.6667, 0.8333, 0.4014], ["Si", 0.5, 1.0, 0.4014], ["Si", 0.6667, 0.3333, 0.4014], ["Si", 0.8333, 0.6667, 0.4014], ["Si", 0.8333, 0.1667, 0.4014], ["C", 0.1667, 0.6667, 0.3868], ["C", 0.3333, 0.0, 0.3868], ["C", 0.1667, 0.1667, 0.3868], ["C", 0.3333, 0.5, 0.3868], ["C", 0.5, 0.8333, 0.3868], ["C", 0.5, 0.3333, 0.3868], ["C", 0.6667, 0.6667, 0.3868], ["C", 0.8333, 0.0, 0.3868], ["C", 0.6667, 0.1667, 0.3868], ["C", 0.8333, 0.5, 0.3868], ["C", 0.0, 0.8333, 0.3868], ["C", 0.0, 0.3333, 0.3868], ["H", 0.1667, 0.6667, 0.3621], ["H", 0.3333, 0.0, 0.3621], ["H", 0.1667, 0.1667, 0.3621], ["H", 0.3333, 0.5, 0.3621], ["H", 0.5, 0.8333, 0.3621], ["H", 0.5, 0.3333, 0.3621], ["H", 0.6667, 0.6667, 0.3621], ["H", 0.8333, 0.0, 0.3621], ["H", 0.6667, 0.1667, 0.3621], ["H", 0.8333, 0.5, 0.3621], ["H", 0.0, 0.8333, 0.3621], ["H", 0.0, 0.3333, 0.3621], ["Si", 0.0004, 0.4979, 0.9996], ["Si", 0.1696, 0.836, 0.0004], ["Si", 0.0026, 0.0004, 1.0], ["Si", 0.1652, 0.3352, 0.9996], ["Si", 0.3359, 0.6711, 0.9999], ["Si", 0.3352, 0.1677, 0.999], ["Si", 0.5006, 0.4975, 0.9993], ["Si", 0.6659, 0.8316, 0.9998], ["Si", 0.5033, 0.0, 0.001], ["Si", 0.665, 0.3305, 0.0001], ["Si", 0.8336, 0.6661, 0.9996], ["Si", 0.8343, 0.1698, 0.9998], ["C", 0.1667, 0.6673, 0.0138], ["C", 0.3366, 0.0023, 0.0143], ["C", 0.1686, 0.1686, 0.0137], ["C", 0.3345, 0.5014, 0.0133], ["C", 0.5022, 0.8342, 0.0155], ["C", 0.4997, 0.3321, 0.0145], ["C", 0.6667, 0.6656, 0.0139], ["C", 0.8346, 0.0006, 0.0128], ["C", 0.6681, 0.1669, 0.0151], ["C", 0.8332, 0.499, 0.0136], ["C", 0.0005, 0.8331, 0.0144], ["C", 0.0, 0.3329, 0.0152], ["Si", 0.1665, 0.6666, 0.0579], ["Si", 0.3342, 0.0008, 0.0582], ["Si", 0.1672, 0.1672, 0.0579], ["Si", 0.3335, 0.5003, 0.0577], ["Si", 0.5004, 0.8334, 0.0586], ["Si", 0.4995, 0.3327, 0.0582], ["Si", 0.6663, 0.6662, 0.0579], ["Si", 0.8335, 0.0002, 0.0577], ["Si", 0.667, 0.1668, 0.0585], ["Si", 0.8332, 0.4996, 0.0578], ["Si", 0.9999, 0.833, 0.0582], ["Si", 0.9998, 0.333, 0.0584], ["C", 0.1667, 0.5, 0.0728], ["C", 0.3333, 0.8333, 0.0728], ["C", 0.1667, 1.0, 0.0728], ["C", 0.3333, 0.3333, 0.0728], ["C", 0.5, 0.6667, 0.0728], ["C", 0.5, 0.1667, 0.0728], ["C", 0.6667, 0.5, 0.0728], ["C", 0.8333, 0.8333, 0.0728], ["C", 0.6667, 1.0, 0.0728], ["C", 0.8333, 0.3333, 0.0728], ["C", 0.0, 0.6667, 0.0728], ["C", 0.0, 0.1667, 0.0728], ["Si", 0.1667, 0.5, 0.1166], ["Si", 0.3333, 0.8333, 0.1166], ["Si", 0.1667, 1.0, 0.1166], ["Si", 0.3333, 0.3333, 0.1166], ["Si", 0.5, 0.6667, 0.1166], ["Si", 0.5, 0.1667, 0.1166], ["Si", 0.6667, 0.5, 0.1166], ["Si", 0.8333, 0.8333, 0.1166], ["Si", 0.6667, 1.0, 0.1166], ["Si", 0.8333, 0.3333, 0.1166], ["Si", 0.0, 0.6667, 0.1166], ["Si", 0.0, 0.1667, 0.1166], ["C", 0.1667, 0.6667, 0.1312], ["C", 0.3333, 0.0, 0.1312], ["C", 0.1667, 0.1667, 0.1312], ["C", 0.3333, 0.5, 0.1312], ["C", 0.5, 0.8333, 0.1312], ["C", 0.5, 0.3333, 0.1312], ["C", 0.6667, 0.6667, 0.1312], ["C", 0.8333, 0.0, 0.1312], ["C", 0.6667, 0.1667, 0.1312], ["C", 0.8333, 0.5, 0.1312], ["C", 0.0, 0.8333, 0.1312], ["C", 0.0, 0.3333, 0.1312], ["Si", 0.1667, 0.6667, 0.175], ["Si", 0.3333, 0.0, 0.175], ["Si", 0.1667, 0.1667, 0.175], ["Si", 0.3333, 0.5, 0.175], ["Si", 0.5, 0.8333, 0.175], ["Si", 0.5, 0.3333, 0.175], ["Si", 0.6667, 0.6667, 0.175], ["Si", 0.8333, 0.0, 0.175], ["Si", 0.6667, 0.1667, 0.175], ["Si", 0.8333, 0.5, 0.175], ["Si", 0.0, 0.8333, 0.175], ["Si", 0.0, 0.3333, 0.175], ["C", 1.0, 0.5, 0.1894], ["C", 0.1667, 0.8333, 0.1894], ["C", 0.0, 0.0, 0.1894], ["C", 0.1667, 0.3333, 0.1894], ["C", 0.3333, 0.6667, 0.1894], ["C", 0.3333, 0.1667, 0.1894], ["C", 0.5, 0.5, 0.1894], ["C", 0.6667, 0.8333, 0.1894], ["C", 0.5, 1.0, 0.1894], ["C", 0.6667, 0.3333, 0.1894], ["C", 0.8333, 0.6667, 0.1894], ["C", 0.8333, 0.1667, 0.1894], ["Si", 1.0, 0.5, 0.2333], ["Si", 0.1667, 0.8333, 0.2333], ["Si", 0.0, 0.0, 0.2333], ["Si", 0.1667, 0.3333, 0.2333], ["Si", 0.3333, 0.6667, 0.2333], ["Si", 0.3333, 0.1667, 0.2333], ["Si", 0.5, 0.5, 0.2333], ["Si", 0.6667, 0.8333, 0.2333], ["Si", 0.5, 1.0, 0.2333], ["Si", 0.6667, 0.3333, 0.2333], ["Si", 0.8333, 0.6667, 0.2333], ["Si", 0.8333, 0.1667, 0.2333], ["C", 0.1667, 0.6667, 0.2479], ["C", 0.3333, 0.0, 0.2479], ["C", 0.1667, 0.1667, 0.2479], ["C", 0.3333, 0.5, 0.2479], ["C", 0.5, 0.8333, 0.2479], ["C", 0.5, 0.3333, 0.2479], ["C", 0.6667, 0.6667, 0.2479], ["C", 0.8333, 0.0, 0.2479], ["C", 0.6667, 0.1667, 0.2479], ["C", 0.8333, 0.5, 0.2479], ["C", 0.0, 0.8333, 0.2479], ["C", 0.0, 0.3333, 0.2479], ["H", 0.1667, 0.6667, 0.2727], ["H", 0.3333, 0.0, 0.2727], ["H", 0.1667, 0.1667, 0.2727], ["H", 0.3333, 0.5, 0.2727], ["H", 0.5, 0.8333, 0.2727], ["H", 0.5, 0.3333, 0.2727], ["H", 0.6667, 0.6667, 0.2727], ["H", 0.8333, 0.0, 0.2727], ["H", 0.6667, 0.1667, 0.2727], ["H", 0.8333, 0.5, 0.2727], ["H", 0.0, 0.8333, 0.2727], ["H", 0.0, 0.3333, 0.2727], ["O", 0.8443, 0.3316, 0.7599], ["Ti", 0.8702, 0.5646, 0.8103], ["O", 0.2836, 0.0357, 0.7353], ["Ti", 0.8504, 0.6595, 0.9203], ["O", 0.3337, 0.1398, 0.6746], ["O", 0.4633, 0.7073, 0.9055], ["O", 0.1936, 0.2633, 0.7948], ["Ti", 0.0277, 0.5342, 0.8761], ["O", 0.0044, 0.3959, 0.8509], ["O", 0.3476, 0.3357, 0.9071], ["O", 0.8496, 0.1065, 0.7369], ["O", 0.6615, 0.1971, 0.8534], ["O", 0.4674, 0.6787, 0.7277], ["O", 0.3312, 0.1647, 0.9596], ["Ti", 0.4899, 0.5185, 0.7168], ["O", 0.1887, 0.6875, 0.8602], ["O", 0.8807, 0.5252, 0.7266], ["O", 0.9477, 0.2148, 0.8007], ["Ti", 0.6666, 0.5789, 0.8611], ["O", 0.1008, 0.0089, 0.7796], ["O", 0.1504, 0.3383, 0.9618], ["O", 0.0889, 0.8463, 0.8461], ["O", 0.7121, 0.935, 0.8477], ["Ti", 0.5411, 0.2315, 0.8204], ["O", 0.5516, 0.2253, 0.9097], ["O", 0.381, 0.0703, 0.8384], ["Ti", 0.6148, 0.0054, 0.866], ["O", 0.832, 0.6671, 0.9617], ["O", 0.4751, 0.8536, 0.777], ["Zr", 0.3485, 0.6233, 0.8672], ["O", 0.1515, 0.8388, 0.6735], ["O", 0.8409, 0.5154, 0.8536], ["O", 0.1733, 0.0629, 0.8974], ["O", 0.2528, 0.8755, 0.7917], ["O", 0.4156, 0.1967, 0.7853], ["O", 0.7031, 0.4241, 0.7926], ["O", 0.5004, 0.4775, 0.9616], ["Zr", 0.135, 0.4191, 0.8134], ["Ti", 0.2737, 0.877, 0.8343], ["O", 0.563, 0.6621, 0.7882], ["O", 0.647, 0.3093, 0.9622], ["O", 0.6056, 0.9949, 0.9098], ["O", 0.1435, 0.5056, 0.9055], ["Ti", 0.1745, 0.2385, 0.8824], ["O", 0.4381, 0.8661, 0.853], ["O", 0.6468, 0.5306, 0.7338], ["O", 0.6514, 0.4966, 0.9037], ["O", 0.3619, 0.3664, 0.7394], ["Ti", 0.0148, 0.9065, 0.8747], ["Ti", 0.7088, 0.3466, 0.8842], ["O", 0.0092, 0.537, 0.672], ["Ti", 0.9964, 0.2143, 0.7026], ["Ti", 0.0332, 0.3646, 0.9349], ["O", 0.0109, 0.009, 0.6722], ["Ti", 0.7112, 0.4099, 0.7479], ["O", 0.8101, 0.2751, 0.9074], ["O", 0.0209, 0.0017, 0.9616], ["O", 0.493, 0.4953, 0.6747], ["O", 0.5478, 0.6443, 0.852], ["Ti", 0.4928, 0.8201, 0.6968], ["O", 0.0382, 0.2232, 0.9061], ["O", 0.5722, 0.2308, 0.7333], ["Ti", 0.4031, 0.6667, 0.7761], ["O", 0.5669, 0.3769, 0.8484], ["O", 0.7811, 0.6905, 0.827], ["O", 0.8301, 0.1848, 0.9614], ["O", 0.498, 0.992, 0.6692], ["O", 0.8988, 0.5293, 0.9083], ["O", 0.4959, 0.9707, 0.7223], ["O", 0.182, 0.8617, 0.9628], ["O", 0.135, 0.7003, 0.7381], ["O", 0.8186, 0.7556, 0.885], ["Ti", 0.0909, 0.833, 0.7605], ["O", 0.8465, 0.667, 0.673], ["O", 0.6429, 0.8372, 0.6734], ["O", 0.8261, 0.9431, 0.794], ["O", 0.8501, 0.1727, 0.6734], ["O", 0.3446, 0.6951, 0.6724], ["Ti", 0.9894, 0.6672, 0.6962], ["O", 0.0442, 0.3844, 0.72], ["Ti", 0.2626, 0.1994, 0.762], ["Zr", 0.4408, 0.0193, 0.764], ["O", 0.3225, 0.6195, 0.8177], ["O", 0.0095, 0.5218, 0.7982], ["O", 0.119, 0.1435, 0.7245], ["O", 0.1484, 0.3129, 0.6731], ["O", 0.3513, 0.6965, 0.9625], ["Ti", 0.6881, 0.7904, 0.8161], ["O", 0.2466, 0.4016, 0.8552], ["O", 0.2068, 0.5086, 0.7676], ["O", 0.6545, 0.8257, 0.9616], ["O", 0.5202, 0.0, 0.9626], ["O", 0.0016, 0.4822, 0.9621], ["Ti", 0.7998, 0.1522, 0.7719], ["O", 0.9351, 0.7105, 0.7805], ["O", 0.044, 0.0764, 0.8495], ["O", 0.01, 0.8431, 0.7223], ["Ti", 0.4972, 0.1355, 0.6953], ["Ti", 0.4834, 0.3481, 0.9315], ["Ti", 0.0397, 0.5003, 0.7497], ["O", 0.6314, 0.2871, 0.6727], ["Ti", 0.6672, 0.1657, 0.9368], ["O", 0.6185, 0.1298, 0.7922], ["Ti", 0.5085, 0.8201, 0.9387], ["Ti", 0.1392, 0.011, 0.7015], ["O", 0.0371, 0.8202, 0.9132], ["Ti", 0.1565, 0.9899, 0.9396], ["Ti", 0.015, 0.0782, 0.8064]]}, "definitions": "The barrier for holes is the channel's valence edge less the insulator's, and that for electrons is the insulator's conduction edge less the channel's. By our own rule, the glass's valence edge passes over one filled level for every 20 anions, which in oxides usually puts it 0.2 to 0.7 eV under the highest, and with nitrogen can put it further. Its conduction edge passes over up to as many empty levels that are spread over fewer than ten atoms.", "notes_on_the_results": {"known_limit": "Against 12 measured cases on GaN and SiC, ten of this method's conduction edges were within about 0.8 eV, as often high as low. MgO's was about 3 eV too low, and that of an oxide of Al and Ti 1.5 eV too high. So a change in the barrier for electrons between insulators was no better than predicting none. "}, "run_times": ["r²SCAN and HSE06 on the channel's crystal (8 atoms): 8 s on 16 vCPUs (Intel Xeon).", "melt, quench and vibrations of the glass with PET-MAD, 6 runs (102 atoms): 1,871 to 3,181 s each on 4 vCPUs (AMD EPYC).", "r²SCAN relaxation of the glass in the DFT code, 6 runs (102 atoms): 281 to 571 s each on 16 vCPUs (AMD EPYC, Intel Xeon).", "levels of the glass in the DFT code, once with HSE06 and twice with dielectric-dependent PBE0, 6 runs (102 atoms): 290 to 470 s each on 16 vCPUs (AMD EPYC, Intel Xeon).", "melt and quench of the insulator on the channel with PET-MAD, 10 runs (276 atoms): 709 to 1,585 s each on 16 vCPUs (AMD EPYC, Intel Xeon).", "r²SCAN relaxation of the stack in the DFT code, 10 runs (372 atoms): 201 to 613 s each on 16 vCPUs (AMD EPYC, Intel Xeon)."]}